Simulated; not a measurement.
{"formula": "ZnAlCrO4", "space_group": "Imma", "property": "lattice thermal conductivity", "of": {"temperature_K": 300}, "method": {"name": "the phonons' Boltzmann equation with three-phonon, four-phonon and isotope scattering but none by spins, and wave-like tunnelling between branches, on forces from r²SCAN+U", "program": "The DFT code, phono3py 4.13 and FourPhonon 1.3, with our own scripts for the force constants", "known_error": "In our test of r²SCAN near 300 K on 44 crystals that are bonded in three dimensions, it lay typically 13% above single crystals' measured values and 50% above polycrystals', and one in ten was off by a factor of 2. None of those was a metal or a magnet, or held hydrogen."}, "notes": ["The conductivity is a mean over directions, for the perfect lattice as it is at 0 K, whether or not that survives to this temperature.", "The force constants were fitted to the forces in 50 randomly displaced supercells, with Born charges found by perturbation theory with PBEsol+U, on the crystal as relaxed in that, with a U of 2.8 eV on Cr.", "The forces are those of the antiferromagnetic state that was calculated, at 0 K. Heat that the spins carry is left out, and so is their scattering of phonons. That scattering would lower the lattice's part, above all where the spins are disordered. In our test at 300 K, MnF₂, MnO and MnTe, and NiO and Fe₂O₃ with a U, came out at 0.7 to 1.4 times their measured conductivities, but Cr₂O₃ at 3.4 times.", "The strongest bonds set the cubic forces' share, which says little of a loosely held atom.", "The carriers' medians are weighted by the heat that each mode carries, and that of the free path needn't be the product of the other two. These medians follow whichever modes still carry the heat, so more scattering can raise them.", "Branches are counted from the lowest at each wavevector.", "The phonons' mesh has 490 wavevectors, and a listed mode's share of the heat is that of all its equivalent wavevectors together. The modes nearest Γ also stand for the longer waves that the mesh misses, so their shares, and those of the lowest frequencies, depend on the mesh.", "Tunnelling between branches is in the conductivity, and is left out of the shares of the heat and of the medians.", "The grains' walls are taken to scatter every phonon. The values by axis within one grain include tunnelling.", "The crystal is taken as perfectly ordered, and any mixing of its elements on one kind of site, as in a solid solution, would usually lower the conductivity, and greatly if their masses differ widely.", "An element's sites are numbered in the order in which the structure lists them.", "The heat capacity and the diffusivity too are the vibrations' alone.", "Wavevectors q are in the reciprocal axes of the conventional cell.", "The remaining notes are on the crystal's structure and ground state.", "In our tests on oxides, the gap in r²SCAN with a U missed measured ones by 0.5 eV on average, and was about as often too wide as too narrow.", "r²SCAN+U can choose the wrong magnetic order, or give one to a crystal that really has none."], "structure": {"cell": {"a": 5.763, "b": 5.816, "c": 8.246}, "sites": [["Zn", "4e", 0, 0.25, 0.6264], ["Al", "4c", 0.25, 0.25, 0.25], ["Cr", "4a", 0, 0, 0], ["O", "8h", 0, 0.0308, 0.241], ["O", "8i", 0.2325, 0.25, 0.0198]], "relaxed_in": "r²SCAN+U (U = 1 eV on Cr)", "starting_structure": "a calculated one, made by putting other elements into a structure from the Materials Project or the Crystallography Open Database and relaxing it with the learned potential PET-OMat"}, "values": {"conductivity_W_per_m_K": 34, "conductivity_by_axis_W_per_m_K": {"a": 31, "b": 35, "c": 35}, "isotopically_pure_conductivity_W_per_m_K": 35, "conductivity_in_100_nm_grains_W_per_m_K": 15, "conductivity_by_axis_within_one_100_nm_grain_W_per_m_K": {"a": 15, "b": 15, "c": 14}, "frequency_below_which_heat_is_carried_in_100_nm_grains_cm-1": {"50%": 127, "90%": 316}, "percent_of_heat_by_the_lowest_three_branches_in_100_nm_grains": 63, "lattice_thermal_diffusivity_mm2_per_s": 11, "isochoric_heat_capacity_MJ_per_m3_K": 2.94, "heat_carriers": {"median_free_path_nm": 150, "median_speed_km_per_s": 4.2, "median_lifetime_ps": 30, "percent_of_heat_capacity_that_carries_half_the_heat": 0.8}, "frequency_below_which_heat_is_carried_cm-1": {"50%": 87, "90%": 256}, "percent_of_heat_by_frequency_cm-1": {"0 to 50": 19, "50 to 100": 39, "100 to 150": 24, "150 to 200": 2, "200 to 250": 5, "250 to 300": 6, "300 to 350": 2, "over 350": 4}, "percent_of_heat_by_branch": {"1": 26, "2": 35, "3": 21, "4": 1, "5": 0, "6": 0, "7 to 42": 17}, "modes_that_carry_the_most_heat": [{"branch": 2, "at": "q = (0, 1/7, 0)", "equivalent_wavevectors": 2, "frequency_cm-1": 40, "speed_km_per_s": 4.9, "lifetime_ps": 200, "percent_of_heat": 3.3}, {"branch": 3, "at": "q = (0, 1/7, 0)", "equivalent_wavevectors": 2, "frequency_cm-1": 66, "speed_km_per_s": 7.9, "lifetime_ps": 76, "percent_of_heat": 3.2}, {"branch": 1, "at": "q = (0, 0, 1/5)", "equivalent_wavevectors": 2, "frequency_cm-1": 40, "speed_km_per_s": 4.8, "lifetime_ps": 200, "percent_of_heat": 3.1}, {"branch": 2, "at": "q = (1/7, 1/7, 1/5)", "equivalent_wavevectors": 8, "frequency_cm-1": 67, "speed_km_per_s": 4.6, "lifetime_ps": 60, "percent_of_heat": 2.6}, {"branch": 2, "at": "q = (1/7, 0, 0)", "equivalent_wavevectors": 2, "frequency_cm-1": 41, "speed_km_per_s": 4.9, "lifetime_ps": 160, "percent_of_heat": 2.5}, {"branch": 2, "at": "q = (1/7, 1/7, 0)", "equivalent_wavevectors": 4, "frequency_cm-1": 56, "speed_km_per_s": 4.6, "lifetime_ps": 100, "percent_of_heat": 2.5}, {"branch": 2, "at": "q = (0, 0, 1/5)", "equivalent_wavevectors": 2, "frequency_cm-1": 40, "speed_km_per_s": 4.9, "lifetime_ps": 150, "percent_of_heat": 2.4}, {"branch": 1, "at": "q = (1/7, 1/7, 0)", "equivalent_wavevectors": 4, "frequency_cm-1": 54, "speed_km_per_s": 4.4, "lifetime_ps": 99, "percent_of_heat": 2.3}], "heat_capacity_weighted_anharmonic_linewidth_percent_of_frequency": 0.71, "cubic_forces_at_classical_thermal_displacements_percent_of_harmonic": 14, "four_phonon_percent_of_heat_carrying_phonons_scattering": 3, "tunnelling_percent_of_conductivity": 1}, "ground_state": {"method": "r²SCAN+U", "program": "dft", "energy_above_hull_meV_per_atom": 2, "magnetic_order": "antiferromagnetic"}, "notes_on_the_results": {"notes": ["The conductivity would be 3% higher without four-phonon scattering, and unchanged in the relaxation-time approximation.", "Our own correction for the longest sound waves, which phono3py's mesh samples poorly, gives 16% of the conductivity.", "By the fitted force constants, the lowest optical mode at Γ is 182 cm⁻¹, moving the atoms mostly along b, with 94% of its kinetic energy on Zn; and the lowest mode of the waves that double the cell, at q = (1/2, 0, 1/2), is 112 cm⁻¹, moving the atoms mostly along b, with 35% of its kinetic energy on Zn, 31% on Cr and 26% on O (15% on O2 and 11% on O1). A mode can be low because its atoms are heavy, so these shares needn't show which atom is held most loosely.", "A separate calculation of its harmonic spectrum, by frozen waves, found no imaginary mode at its own wavevectors."]}, "run_times": {"this_property": ["Drawing of randomly displaced supercells: 3 s on 4 vCPUs (AMD EPYC).", "r²SCAN+U single point, 54 runs (spin-polarised): from 18 s (84 atoms, 6 k-points) to 84 s (140 atoms, 2×2×2 k-mesh) on 16 vCPUs (AMD EPYC), summing to 37 min.", "PBEsol+U single point (28 atoms, 36 k-points, spin-polarised): 13 s on 4 vCPUs (AMD EPYC).", "PBEsol+U single point (28 atoms, 150 k-points, spin-polarised): 12 s on 16 vCPUs (AMD EPYC).", "PBEsol+U relaxation (28 atoms, 36 k-points, spin-polarised, 5 steps): 11 s on 16 vCPUs (AMD EPYC).", "PBEsol+U single point with band energies, 2 runs (28 atoms, 150 k-points, spin-polarised): 15 s (bands at 26 k-points) and 22 s (bands at 72 k-points) on 16 vCPUs (AMD EPYC).", "PBEsol+U DFPT permittivity and Born charges with their ground state (28 atoms, 36 k-points, further k-points of its own for the field's response, spin-polarised): 30 s on 16 vCPUs (AMD EPYC).", "phono3py and FourPhonon, phonon Boltzmann transport with three-phonon scattering and randomly sampled four-phonon processes, after a fit of force constants to given forces (14 atoms, 490 three-phonon q-points): 3.4 min on 16 vCPUs (AMD EPYC).", "Together these used 11 vCPU-hours."]}}